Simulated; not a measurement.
{"formula": "LaFe4Sn6", "space_group": "I-42m", "property": "relaxed structure and formation energy", "method": {"name": "r²SCAN", "program": "dft", "known_error": "On magnetic metals in our tests, it missed measured formation enthalpies by 0.08 eV per atom and volumes by 2% on average. Its competing phases and elements may have used any of our builds. Put on one zero, their energies agreed within 0.13 meV per atom in nine of ten, but about one magnetic run in fifty ended in another state."}, "notes": ["A learned potential took the relaxation's first steps, and DFT finished it. No distortion of lower symmetry was looked for, except any that an order of spins or orbitals brings, so the crystal may be unstable against one.", "The values with spin–orbit coupling rest on a further run, with no atom moved and the spins started along c. All the others leave it out.", "The hull is built from a list of measured and predicted phases of these elements, in the same method. Most of those were relaxed by a learned potential and then loosely by DFT, which in a few left the potential's cell as it was.", "In our tests the cohesive energies of 22 transition metals missed by 0.4 eV per atom on average, and a compound carries its elements' errors in proportion.", "The states at the Fermi level are averaged over about 0.1 eV.", "A label such as Sn1 counts that element's sites, in the structure's order.", "The formation energy is relative to double hcp La, ferromagnetic bcc Fe and grey Sn.", "Our list of phases has no other structure of this formula, so none was compared.", "r²SCAN puts the magnetic metals Cr, Fe and Co too low in energy beside many of their compounds, so one that has been made can seem unstable, most of all where that element is among its competing phases. In our tests, the formation energies of CoSb, Co₂P, Zr₂Co, HfCo₂, FeGe, FeSi and Cr₃Si lay about 0.1 to 0.2 eV per atom above measured ones, but those of Pt's alloys with Cr or Fe (CrPt₃, FePt, FePt₃ and Fe₃Pt) lay about as far below. r²SCAN puts grey tin, the reference for Sn, about 0.1 eV per atom too far below white tin, the metal (against the real difference in Mehl et al., arXiv:2010.07168). So a metal's formation energy can be about 0.1 eV too high for each Sn atom, as our fit to measured intermetallics also finds, with a wide scatter. That changes its energy above the hull only where elemental Sn is a competing phase.", "r²SCAN can give a metal moments that are too large, or that the real one lacks, and can choose the wrong order."], "structure": {"cell": {"a": 7.01, "c": 9.464}, "sites": [["La", "2a", 0, 0, 0], ["Fe", "8i", 0.1465, 0.1465, 0.4336], ["Sn", "4c", 0, 0.5, 0], ["Sn", "8i", 0.1983, 0.1983, 0.7122]], "relaxed_in": "r²SCAN", "before_relaxation": {"source": "a guess, made by putting other elements into another crystal's structure, and relaxing or resizing it with learned potentials", "space_group": "I-42m", "cell": {"a": 6.947, "c": 9.657}, "sites": [["La", "2a", 0, 0, 0], ["Fe", "8i", 0.1415, 0.1415, 0.4265], ["Sn", "4c", 0, 0.5, 0], ["Sn", "8i", 0.1996, 0.1996, 0.7113]]}}, "values": {"formation_energy_eV_per_atom": -0.067, "energy_above_hull_meV_per_atom": 137, "cohesive_energy_eV_per_atom": 3.9, "band_gap_eV": 0.0, "states_at_fermi_level_per_eV_per_atom": 0.4, "unenhanced_sommerfeld_coefficient_mJ_per_K2_per_mol_of_atoms": 0.95, "density_g_per_cm3": 7.67, "volume_Å3_per_atom": 21.14, "magnetic_order": "ferromagnetic", "kind_of_order_is_decided_in_this_method": true, "net_moment_μB_per_formula_unit": 9.7, "formation_energy_with_spin_orbit_eV_per_atom": -0.067, "band_gap_with_spin_orbit_eV": 0.0, "states_at_fermi_level_with_spin_orbit_per_eV_per_atom": 0.4, "dimensions_of_bonding": 3, "is_polar": false, "nearest_neighbours_Å": {"Fe–Fe": 2.41, "Fe–Sn": 2.6, "La–Sn": 3.36}, "neighbours": {"La": "12 Sn (4 at 3.36, 4 at 3.50 and 4 at 3.60 Å) and 4 Fe at 3.56 Å", "Fe": "3 Fe (2 at 2.41 and 1 at 2.90 Å), 6 Sn at 2.60 to 2.81 Å and 1 La at 3.56 Å", "Sn1": "4 Fe at 2.76 Å, 4 Sn at 3.23 Å and 2 La at 3.50 Å", "Sn2": "4 Fe (1 at 2.60, 1 at 2.69 and 2 at 2.81 Å), 2 Sn at 3.23 Å and 2 La at 3.36 and 3.60 Å"}, "lowest_mixture_of_other_formulas": [{"formula": "Fe", "share_of_atoms": 0.364}, {"formula": "La2Sn5", "space_group": "Cmmm", "share_of_atoms": 0.318, "formation_energy_eV_per_atom": -0.641, "structure_is_from": "the Materials Project"}, {"formula": "Sn", "share_of_atoms": 0.318}], "energy_above_that_mixture_meV_per_atom": 137}, "notes_on_the_results": {"notes": ["The relaxed crystal is itself among the listed phases, one built by analogy with a form of LaRu₄Sn₆."]}, "run_times": {"relaxation_and_ground_state": ["The learned potential PET-OMat, first guess at the structure, which DFT may not use (11 atoms): 11 s on 4 vCPUs (Intel Xeon).", "r²SCAN single point, 5 runs: from 14 s (11 atoms, 192 k-points, light settings) to 34 s (11 atoms, 192 k-points, spin-polarised, light settings) on 4 vCPUs (AMD EPYC), summing to 2.0 min.", "r²SCAN single point, 9 runs (spin-polarised): from 14 s (11 atoms, 384 k-points) to 71 s (22 atoms, 192 k-points) on 16 vCPUs (AMD EPYC), summing to 3.8 min.", "r²SCAN relaxation, 7 runs (spin-polarised): from 29 s (11 atoms, 192 k-points, 6 steps) to 1.7 min (22 atoms, 108 k-points, 8 steps) on 16 vCPUs (AMD EPYC), summing to 7.4 min.", "r²SCAN single point with band energies (11 atoms, 384 k-points, bands at 106 k-points, spin-polarised): 30 s on 16 vCPUs (AMD EPYC).", "r²SCAN single point with density of states (11 atoms, 75 k-points, 600-point k-mesh for the density of states, spin-polarised): 15 s on 16 vCPUs (AMD EPYC).", "r²SCAN+SOC single point with density of states (11 atoms, 75 k-points, 600-point k-mesh for the density of states): 53 s on 16 vCPUs (AMD EPYC).", "Together these used 3.6 vCPU-hours."]}}